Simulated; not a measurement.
{"material": "amorphous Sr₃₇Al₃₅Si₂₈ oxide", "family": "silicate glasses and oxynitrides", "design": {"base": "Al", "second": "Si", "second_percent": 28, "third": "Sr", "third_percent": 37, "fourth": null, "fourth_percent": 0, "nitrogen": 0}, "nominal_atomic_percent": {"Al": 14.26, "O": 59.27, "Si": 11.41, "Sr": 15.07}, "method": "One cell of this glass, which learned potentials quenched from the melt and DFT then relaxed. One cell's values scatter about the glass's. Springs kept the hot anions from pairing. So fast a quench leaves more disorder than a real glass has, and the composition may really crystallise or unmix. VASP then calculated the cells in r²SCAN+rVV10 at one k-point, without spin. A cell counts as relaxed if no force is over 0.15 eV/Å. A learned potential proposes how the ions follow a strain or a field, and directions in which it slides are pinned. That can leave one cell's modulus a fifth too high. The moduli are Voigt's averages, an upper bound. Neighbours are counted within 1.32 times the cation's usual distance to its three nearest anions, and their means are over the cations. The mean bond length averages each kind of bond's median. The formation energy is from the elements' crystals and molecules, whose runs had their own cutoff and k-meshes, with no correction. The electrons' responses are plain r²SCAN's. The spectrum is of independent electrons on a finer mesh, with the empty bands raised by HSE06's shift. Tauc's line is fitted where α is 30,000 to 200,000 per cm, and no gap is given where it ends well below the cells' lowest transitions. The index is at 633 nm, from ε∞ in a finite field, with that spectrum's dispersion.", "check_against_measurements": {"summary": "Against measurements on dense films and bulk glasses of oxides and oxynitrides, this method's mean error, and its root-mean-square error in a change, were: density 1% low and 5% (45 cases); Young's modulus 18% low and 21% (29 cases); index 1% high and 3% (34 cases); dielectric constant κ 3% low and 37% (76 cases); Tauc gap 13% low and 23% (31 cases, and 1 with no value). Over amorphous materials of all sorts, they were 1% high and 2% for 50 bond lengths, and 1% high and 13% for 53 coordination numbers. No formation energy or thermal conductivity was compared.", "properties": {"density": {"bar": "met", "least_change_taken_as_resolved": "12%"}, "Young's modulus": {"bar": "missed, with an error in a change of 21% (23% among films), against a bar of 11% and 64% for predicting no change", "least_change_taken_as_resolved": "26%"}, "refractive index": {"bar": "missed, with an error in a change of 4.1% among films, against a bar of 3.5% and 19% for predicting no change", "least_change_taken_as_resolved": "7%"}, "dielectric constant κ": {"bar": "missed, with an error in a change of 37% (45% among films), against a bar of 15% and 90% for predicting no change", "least_change_taken_as_resolved": "57%"}, "Tauc gap": {"bar": "missed, with an error in a change of 23%, against a bar of 9% and 39% for predicting no change", "least_change_taken_as_resolved": "26%"}, "mean bond length": {"bar": "missed, with an error in a change of 2.7% among films, against a bar of 2% and 22% for predicting no change", "least_change_taken_as_resolved": "4%"}, "mean coordination number": {"bar": "missed, with an error in a change of 13% (15% among films), against a bar of 10% and 69% for predicting no change", "least_change_taken_as_resolved": "17%"}}}, "atoms_in_the_cell": {"Al": 14, "O": 58, "Si": 11, "Sr": 15}, "density_g_per_cm3": 3.519, "youngs_modulus_gpa": 83.557, "mean_coordination": 5.15, "mean_bond_length_angstrom": 2.173, "formation_energy_ev_per_atom": -3.244, "bulk_modulus_gpa": 59.041, "shear_modulus_gpa": 33.049, "failures": [], "structure_from_the_learned_potential": {"cubic_cell_side_angstrom": 11.181, "positions_angstrom": {"Al": [[3.672, 4.634, 0.758], [0.698, 0.849, 11.132], [2.108, 4.401, 6.674], [7.682, 8.654, 8.914], [9.329, 10.769, 3.77], [2.499, 8.646, 7.939], [9.821, 8.577, 5.792], [0.32, 10.423, 6.236], [8.682, 5.633, 9.033], [5.067, 9.49, 9.163], [6.239, 0.02, 4.26], [2.51, 2.756, 9.619], [5.761, 3.858, 2.221], [6.709, 3.506, 7.877]], "O": [[2.906, 5.424, 5.535], [3.703, 1.566, 9.059], [0.386, 0.995, 6.159], [8.193, 8.463, 5.172], [4.251, 7.399, 2.505], [7.76, 7.49, 1.682], [4.207, 9.506, 10.7], [10.381, 3.67, 2.211], [6.238, 2.404, 9.238], [10.175, 9.678, 7.17], [2.977, 3.213, 0.02], [0.793, 2.695, 3.998], [5.299, 4.052, 7.083], [4.148, 9.134, 7.737], [1.78, 7.634, 3.302], [7.96, 0.156, 4.669], [2.387, 2.689, 6.147], [2.407, 0.646, 4.432], [9.486, 4.89, 4.921], [10.284, 8.077, 0.648], [5.533, 4.864, 0.796], [4.044, 3.595, 2.428], [2.648, 6.88, 8.058], [7.105, 9.227, 7.343], [2.263, 4.29, 8.534], [9.388, 5.161, 7.549], [8.756, 7.349, 9.017], [2.364, 5.699, 1.58], [5.897, 0.009, 2.491], [10.587, 7.033, 5.996], [0.978, 1.904, 9.776], [5.73, 9.688, 5.073], [2.288, 8.311, 0.847], [10.01, 7.03, 2.943], [3.562, 5.785, 10.323], [10.64, 9.864, 4.714], [8.016, 2.693, 7.03], [7.093, 4.915, 8.948], [6.55, 4.336, 3.664], [0.78, 1.577, 1.564], [1.776, 9.522, 6.605], [7.834, 0.374, 0.564], [9.512, 4.665, 10.214], [8.956, 1.448, 9.613], [2.0, 10.838, 0.378], [10.449, 11.014, 11.064], [5.451, 1.311, 5.072], [6.15, 8.184, 9.556], [0.855, 6.264, 9.869], [5.268, 1.015, 0.105], [9.991, 1.147, 3.243], [5.691, 11.105, 8.861], [5.99, 7.207, 5.854], [9.25, 9.602, 2.483], [0.394, 4.597, 6.425], [1.889, 9.224, 9.497], [6.722, 2.399, 1.779], [8.476, 10.033, 9.649]], "Si": [[2.629, 9.474, 10.922], [5.191, 1.27, 9.636], [6.462, 0.877, 1.262], [2.729, 7.222, 2.057], [9.251, 8.043, 1.902], [11.01, 2.288, 2.682], [6.716, 8.641, 5.873], [1.473, 1.734, 5.159], [10.199, 5.466, 6.238], [2.28, 5.87, 9.32], [8.935, 0.141, 10.539]], "Sr": [[0.622, 5.442, 3.839], [7.995, 0.363, 7.468], [3.261, 1.418, 1.988], [3.682, 7.664, 4.958], [7.672, 3.421, 10.914], [5.191, 6.206, 8.019], [8.218, 2.795, 4.574], [0.564, 9.518, 2.334], [10.929, 5.582, 0.667], [3.887, 0.28, 6.566], [4.546, 3.616, 4.951], [10.387, 3.028, 8.381], [5.708, 7.335, 0.604], [10.728, 8.554, 9.579], [7.776, 6.333, 3.918]]}}, "structure_relaxed_by_dft": {"cubic_cell_side_angstrom": 11.139, "positions_angstrom": {"Al": [[3.653, 4.611, 0.754], [0.71, 0.852, 11.087], [2.086, 4.369, 6.64], [7.676, 8.604, 8.887], [9.277, 10.736, 3.75], [2.497, 8.627, 7.901], [9.785, 8.547, 5.757], [0.303, 10.407, 6.213], [8.666, 5.602, 9.014], [5.076, 9.452, 9.113], [6.19, 0.005, 4.236], [2.504, 2.742, 9.561], [5.728, 3.833, 2.213], [6.685, 3.494, 7.876]], "O": [[2.849, 5.388, 5.472], [3.692, 1.555, 8.995], [0.318, 1.029, 6.15], [8.159, 8.436, 5.132], [4.26, 7.356, 2.507], [7.761, 7.441, 1.648], [4.228, 9.481, 10.655], [10.295, 3.666, 2.173], [6.218, 2.413, 9.24], [10.119, 9.65, 7.142], [2.956, 3.195, 0.009], [0.768, 2.71, 3.979], [5.279, 4.042, 7.072], [4.149, 9.097, 7.695], [1.786, 7.631, 3.297], [7.904, 0.159, 4.651], [2.373, 2.659, 6.118], [2.309, 0.601, 4.405], [9.446, 4.862, 4.884], [10.29, 8.056, 0.65], [5.515, 4.83, 0.783], [4.011, 3.588, 2.421], [2.645, 6.86, 8.001], [7.096, 9.176, 7.322], [2.264, 4.277, 8.489], [9.308, 5.139, 7.504], [8.757, 7.311, 9.017], [2.351, 5.682, 1.571], [5.851, 11.095, 2.474], [10.547, 7.004, 5.979], [0.976, 1.883, 9.71], [5.691, 9.643, 5.068], [2.304, 8.292, 0.848], [9.993, 7.028, 2.954], [3.554, 5.77, 10.278], [10.592, 9.843, 4.692], [7.978, 2.676, 7.013], [7.073, 4.894, 8.954], [6.52, 4.32, 3.652], [0.772, 1.582, 1.557], [1.765, 9.522, 6.589], [7.807, 0.361, 0.577], [9.516, 4.619, 10.164], [8.934, 1.443, 9.592], [2.024, 10.818, 0.386], [10.43, 10.958, 11.035], [5.373, 1.309, 5.003], [6.138, 8.132, 9.51], [0.848, 6.255, 9.807], [5.231, 0.991, 0.102], [9.929, 1.155, 3.229], [5.693, 11.068, 8.807], [5.971, 7.156, 5.839], [9.208, 9.583, 2.459], [0.375, 4.556, 6.419], [1.908, 9.2, 9.461], [6.672, 2.362, 1.799], [8.449, 9.988, 9.622]], "Si": [[2.651, 9.453, 10.884], [5.175, 1.264, 9.598], [6.419, 0.846, 1.26], [2.732, 7.201, 2.052], [9.242, 8.023, 1.892], [10.943, 2.296, 2.66], [6.69, 8.597, 5.855], [1.424, 1.732, 5.138], [10.145, 5.436, 6.209], [2.276, 5.853, 9.268], [8.914, 0.13, 10.516]], "Sr": [[0.64, 5.45, 3.837], [7.986, 0.353, 7.445], [3.241, 1.4, 2.025], [3.667, 7.633, 4.955], [7.691, 3.391, 10.913], [5.182, 6.182, 8.021], [8.166, 2.778, 4.558], [0.587, 9.527, 2.342], [10.903, 5.576, 0.658], [3.854, 0.293, 6.543], [4.533, 3.629, 4.936], [10.342, 3.003, 8.326], [5.704, 7.293, 0.594], [10.71, 8.539, 9.543], [7.744, 6.307, 3.89]]}}, "run_times": ["melt and quench on the learned potential PET-MAD-S 1.6 (with VASP's single points, to correct its pressure), 6 runs (96 to 101 atoms): 5,260 to 6,472 s each on 4 vCPUs (AMD EPYC).", "r²SCAN+rVV10 relaxation in VASP, 6 runs (96 to 101 atoms): 489 to 2,014 s each on 16 vCPUs (AMD EPYC, Intel Xeon).", "r²SCAN response to a field in VASP, 4 runs (98 to 101 atoms): 697 to 1,885 s each on 16 vCPUs (AMD EPYC, Intel Xeon).", "r²SCAN response to a field in VASP (again, by damped steps, as the Born charges had missed their sum rule), 2 runs (98 to 101 atoms): 2,375 to 2,899 s each on 16 vCPUs (AMD EPYC).", "r²SCAN+rVV10 force constants in VASP, 4 runs (98 to 101 atoms): 644 to 1,050 s each on 16 vCPUs (AMD EPYC).", "r²SCAN+rVV10 elastic constants in VASP, 6 runs (96 to 101 atoms): 613 to 1,692 s each on 16 vCPUs (AMD EPYC, Intel Xeon).", "HSE06 levels in VASP, 4 runs (98 to 101 atoms): 191 to 369 s each on 16 vCPUs (AMD EPYC).", "r²SCAN optical spectrum in VASP, 4 runs (98 to 101 atoms): 728 to 1,068 s each on 16 vCPUs (AMD EPYC, Intel Xeon)."]}